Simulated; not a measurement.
{"formula": "ThRh3", "space_group": "Pm-3m", "property": "relaxed structure and ground state", "method": {"name": "r²SCANh", "program": "dft", "in_general": "The crystal is relaxed with density functional theory in a plane-wave PAW code, using r²SCANh, a hybrid of r²SCAN with a tenth of exact exchange, with spin. DFT starts from a learned potential's guess (PET-MAD or PET-OMat) where that lies near the starting structure, and from the starting structure too where the guess goes far. A few collinear magnetic orders are tried wherever a moment survives, and the relaxation keeps the starting symmetry unless such an order lowers it. All this is at 0 K, for perfectly ordered crystals, without zero-point energy, spin–orbit coupling, a Hubbard U or long-range dispersion forces. Here r²SCAN relaxes each crystal first and searches its magnetic orders. r²SCANh then relaxes it again on a coarser k-mesh, and its energy is corrected to the usual mesh by the change that r²SCAN shows between the two. That leaves an error of about 2 meV per atom in an insulator, and up to 20 in a metal. Where both functionals give a crystal no moments and a gap of over 0.15 eV, and r²SCAN shows that the coarser mesh displaces its structure, that is corrected in the same way."}, "notes": ["Thorium has no stable isotope, so this crystal is radioactive.", "r²SCANh began from r²SCAN's result, and ran on a coarser k-mesh. Its energy is corrected to the usual mesh by the change that r²SCAN shows between the two, which in a metal leaves it uncertain by 5 to 20 meV per atom."], "structure": {"cell": {"a": 4.092}, "sites": [["Th", "1a", 0, 0, 0], ["Rh", "3c", 0, 0.5, 0.5]], "relaxed_in": "r²SCANh", "starting_structure": "a measured one from the Crystallography Open Database", "before_relaxation": {"space_group": "Pm-3m", "cell": {"a": 4.146}, "sites": [["Th", "1a", 0, 0, 0], ["Rh", "3c", 0, 0.5, 0.5]]}}, "values": {"volume_Å3_per_atom": 17.13, "density_g_per_cm3": 13.1, "formation_energy_eV_per_atom": -0.832, "band_gap_eV": 0.0, "magnetic_order": "none"}, "measured": ["Measured at an unlisted temperature: a = 4.146 Å (Murabayashi and Kleykamp, Journal of the Less-Common Metals 39, 235, 1975; COD 1522560). The relaxed volume is 3.9% smaller."], "notes_on_the_results": {"notes": ["Relaxed ThRh₃: space group Pm-3m, 4 atoms in the primitive cell, 17.13 Å³ per atom, 13.10 g/cm³", "Neighbours: Th has 12 Rh at 2.89 Å [cuboctahedron]. Rh has 4 Th at 2.89 Å and 8 Rh at 2.89 Å [cuboctahedron].", "Formation energy: −0.832 eV per atom, from fcc Th (space group Fm-3m) and fcc Rh (space group Fm-3m).", "Magnetism: no moments. No lower state with moments came from a search in r²SCAN, or from a start with high spins in r²SCANh.", "r²SCAN had relaxed the crystal to 17.26 Å³ per atom.", "Band gap (r²SCANh): none, so it is a metal."]}, "run_times": {"this_calculation": ["r²SCAN single point, 12 runs: from 3 s (4 atoms, 500 k-points) to 34 s (8 atoms, 216 k-points, spin-polarised, light settings) on 4 vCPUs, summing to 1.9 min.", "r²SCAN relaxation, 3 runs (4 atoms): from 12 s (9×9×9 k-mesh, spin-polarised, 5 steps) to 14 s (3,456 k-points, 3 steps) on 4 vCPUs (AMD EPYC), summing to 38 s.", "r²SCANh single point, 3 runs (4 atoms, 500 k-points): from 47 s to 2.6 min (spin-polarised) on 16 vCPUs (Intel Xeon), summing to 5.4 min.", "r²SCANh relaxation (4 atoms, 500 k-points, 4 steps): 4.5 min on 16 vCPUs (Intel Xeon).", "Together these used 2.8 vCPU-hours."]}}